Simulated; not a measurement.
{"formula": "Ca2HoTaO6", "space_group": "P2_1/c", "property": "orbital make-up of the electronic states", "method": {"name": "r²SCAN, with Löwdin's projections of the states", "program": "our DFT code", "known_error": "In our tests on 61 crystals, our DFT code and VASP agreed within 0.05 eV on a centre and 1 point on a share nine times in ten, but another choice of orbitals often changes a share by 10 to 60% of itself, and typically moves a centre by 0.1 eV, or by 0.3 for an early metal's d and 0.7 for a metal's p."}, "notes": ["Our DFT code projects the states on free atoms' orbitals, made orthogonal by Löwdin's method, and our own script averages over energy, so counts and shares are approximate.", "A shell's centre is the mean energy of the middle 80% of its filled states, over all its element's atoms, and its marks are the means around their 10% and 90% points. Its count includes its share of the bonds, so a formally empty shell has one too.", "What a shell has below the lowest energy that is counted, as in the 2s bands of N, O and F, is left out, so its count can be short.", "Energies are from the valence-band top, and states are counted down to −12 eV. A shell may have gaps between its marks, so its centre is a mean and needn't be a level. Weight in a distant band can pull a mark far out, and the centre too.", "The shares of the highest filled and the lowest empty state are means over any states that are degenerate with them. Those within 0.3 eV can differ, since a flatter band nearby can outweigh that state.", "The rest of the states lies in shells that aren't named, such as most elements' outer s, or in no orbital, as between the atoms. Most metals' empty p shells aren't projected on, so their neighbours' counts and shares take in part of that weight.", "The empty d shell of Ca is projected on for the shares, and not for the counts.", "The d shells of Ca and Ho are wide enough to take in part of the neighbours' states, so their weight in the filled states can be too high.", "These states are calculated without spin–orbit coupling, which would split Ta 5d.", "The remaining notes are on the crystal's structure and ground state.", "Ho is calculated as trivalent, with its 4f electrons held in the core, so their moment and levels are left out. Its PAW file is pslibrary's, regenerated with an added f projector that was set by agreement with VASP.", "The gap in r²SCAN is usually too narrow, but the 4f levels that are left out, above all Pr's and Tb's, can really lie inside a wide gap, and make the real one narrower still.", "The ground state's values with spin–orbit coupling are our DFT code's without it, plus the changes that VASP finds in r²SCAN, since our DFT code can't add it with our PAW files that hold 4f electrons in the core."], "caution": "The crystal's structure or ground state is in some doubt; see the notes after the results.", "structure": {"cell": {"a": 5.575, "b": 5.8, "c": 9.77, "beta": 124.72}, "sites": [["Ca", "4e", 0.2617, 0.0538, 0.7469], ["Ho", "2a", 0, 0, 0], ["Ta", "2d", 0.5, 0, 0.5], ["O", "4e", 0.1541, 0.0468, 0.2659], ["O", "4e", 0.2649, 0.6847, 0.0544], ["O", "4e", 0.3849, 0.2145, 0.0646]], "relaxed_in": "r²SCAN", "starting_structure": "a calculated one from the Materials Project"}, "values": {"filled_shells": {"Ho 5d": {"electrons_per_atom": 1.3, "centre_eV": -2.31, "lower_mark_eV": -3.7, "upper_mark_eV": -0.7}, "Ta 5d": {"electrons_per_atom": 2.3, "centre_eV": -3.17, "lower_mark_eV": -3.7, "upper_mark_eV": -2.2}, "O 2p": {"electrons_per_atom": 5.1, "centre_eV": -1.6, "lower_mark_eV": -3.5, "upper_mark_eV": -0.3}}, "shares_within_0.3_eV_of_the_valence_band_top_percent": {"O 2p": 95, "Ca 3d": 2, "Ho 5d": 1, "the rest": 2}, "shares_within_0.3_eV_of_the_conduction_band_bottom_percent": {"Ta 5d": 61, "Ho 5d": 20, "O 2p": 9, "Ca 3d": 6, "the rest": 2}, "shares_of_the_highest_filled_state_percent": {"O 2p": 96, "Ca 3d": 2, "the rest": 2}, "shares_of_the_lowest_empty_state_percent": {"Ta 5d": 60, "Ho 5d": 25, "O 2p": 7, "Ca 3d": 5, "the rest": 2}}, "ground_state": {"method": "r²SCAN", "program": "our DFT code", "energy_above_hull_meV_per_atom": 0, "magnetic_order_without_4f_moments": "none"}, "notes_on_the_results": {"notes": ["The remaining notes are on the crystal's structure and ground state.", "Learned potentials relaxed some other structures of this formula and put them higher, and DFT didn't calculate them, so one may still be lower."]}, "run_times": {"this_property": ["Our DFT code, r²SCAN single point with density of states, 2 runs (20 atoms, 75 k-points, 700-point k-mesh for the density of states): 46 to 55 s each on 16 vCPUs (AMD EPYC).", "Of these, the runs added for the analysis of the shells (methods run: r²SCAN) used 12 vCPU-minutes.", "Of these, the runs added for the analysis of the band edges (methods run: r²SCAN) used 15 vCPU-minutes.", "A calculation may also rest on runs that weren't added for it."]}}